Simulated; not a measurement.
{"formula": "Nb12RuIn3", "space_group": "Pmmm", "property": "orbital make-up of the electronic states", "method": {"name": "r²SCAN, with Löwdin's projections of the states", "program": "our DFT code", "known_error": "In our tests on 61 crystals, our DFT code and VASP agreed within 0.05 eV on a centre and 1 point on a share nine times in ten, but another choice of orbitals often changes a share by 10 to 60% of itself, and typically moves a centre by 0.1 eV, or by 0.3 for an early metal's d and 0.7 for a metal's p."}, "notes": ["Our DFT code projects the states on free atoms' orbitals, made orthogonal by Löwdin's method, and our own script averages over energy, so counts and shares are approximate.", "A shell's centre is the mean energy of the middle 80% of its filled states, over all its element's atoms, and its marks are the means around their 10% and 90% points. Its count includes its share of the bonds, so a formally empty shell has one too.", "Energies are from the Fermi level, and states are counted down to −12 eV, or −17 for Nb 4d, In 5s and In 5p. A shell may have gaps between its marks, so its centre is a mean and needn't be a level. Weight in a distant band can pull a mark far out, and the centre too.", "Densities of states are of both spins, and are converged to about 5%, except beside narrow peaks and in dips. Those at the Fermi level are averaged over about 0.1 eV, so beside a steep edge they take in its tail.", "The rest of the states lies in shells that aren't named, such as most elements' outer s, or in no orbital, as between the atoms. Most metals' empty p shells aren't projected on, so their neighbours' counts and shares take in part of that weight.", "These states are calculated without spin–orbit coupling, which would split In 5p."], "values": {"filled_shells": {"Nb 4d": {"electrons_per_atom": 4.2, "centre_eV": -1.91, "lower_mark_eV": -3.9, "upper_mark_eV": -0.4}, "Ru 4d": {"electrons_per_atom": 7.1, "centre_eV": -2.7, "lower_mark_eV": -3.8, "upper_mark_eV": -1.1}, "In 5s": {"electrons_per_atom": 1.0, "centre_eV": -6.56, "lower_mark_eV": -7.5, "upper_mark_eV": -3.4}, "In 5p": {"electrons_per_atom": 2.3, "centre_eV": -2.65, "lower_mark_eV": -4.4, "upper_mark_eV": -0.9}}, "states_at_the_fermi_level_per_eV_per_atom": 0.85, "mean_states_per_eV_per_atom_in_ranges_from_the_fermi_level": {"−1.5 to 0 eV": 1.03, "−0.3 to 0 eV": 1.0, "0 to 0.3 eV": 0.89, "0 to 1.5 eV": 0.71}, "shares_at_the_fermi_level_percent": {"Nb 4d": 84, "In 5p": 5, "Ru 4d": 2, "In 5s": 1, "the rest": 8}, "states_at_the_fermi_level_per_eV_per_atom_of_its_element": {"Nb 4d": 0.95, "Ru 4d": 0.28, "In 5s": 0.028, "In 5p": 0.22}}, "structure": {"cell": {"a": 5.248, "b": 5.261, "c": 10.569}, "sites": [["Nb", "2i", 0.2582, 0, 0], ["Nb", "2j", 0.2449, 0, 0.5], ["Nb", "2r", 0, 0.5, 0.1158], ["Nb", "2r", 0, 0.5, 0.3694], ["Nb", "4v", 0.5, 0.2576, 0.2408], ["Ru", "1f", 0.5, 0.5, 0], ["In", "1h", 0.5, 0.5, 0.5], ["In", "2q", 0, 0, 0.2499]], "relaxed_in": "r²SCAN", "starting_structure": "a calculated one from the Alexandria database"}, "ground_state": {"method": "r²SCAN", "program": "our DFT code", "energy_above_hull_meV_per_atom": 13, "magnetic_order": "none"}, "notes_on_the_results": {"notes": ["Within 1.5 eV of the Fermi level the density of states, per eV and atom and averaged over about 0.1 eV, is highest (1.41) at −1.25 eV. It stays above half of that from −2.93 to −0.68 eV, which reaches beyond those 1.5 eV. Within 1.5 eV of the Fermi level it is lowest (0.50) at +1.00 eV."]}, "run_times": {"this_property": ["Our DFT code, r²SCAN single point with density of states (16 atoms, 196 k-points, 1,183-point k-mesh for the density of states): 1.9 min on 16 vCPUs (Intel Xeon)."]}}